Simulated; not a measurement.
{"formula": "WO3", "space_group": "P2_12_12_1", "property": "Seebeck coefficient against doping and temperature", "of": {"carriers": "electrons"}, "method": {"name": "Boltzmann equation at a constant relaxation time, on r²SCAN's bands with spin–orbit coupling", "program": "The DFT code and BoltzTraP2 26.3.1", "known_error": "In our only tests with gaps over 1 eV in r²SCAN, on three oxides and TiCoSb, whose gaps reach 2.2 eV, it fell short of all 14 measured coefficients, typically by a third."}, "notes": ["BoltzTraP2 interpolated the bands from 252 k-points that symmetry leaves distinct, and misses further points near the edges by about 1 meV.", "Each mass is that of one parabolic band with as many electrons and the same conductivity or Seebeck coefficient.", "While one sign of carrier conducts, the coefficient depends on how the relaxation time changes with energy, and not on its length. The second set of values has scattering in proportion to the density of states, which in doped crystals missed measurements by more, nearly always falling short, and sometimes had the wrong sign.", "Doping only moves the Fermi level in the static crystal's bands, which is crude at 10²¹ per cm³. Phonon drag and polarons are left out, and whether the crystal can be so doped or so heated isn't calculated.", "The remaining notes are on the crystal's structure and ground state.", "The gap in r²SCAN is typically 20 to 30% too narrow, by our tests."], "caution": "Some of these results are doubtful; see the notes after them.", "structure": {"cell": {"a": 5.196, "b": 5.287, "c": 7.736}, "sites": [["W", "4a", 0.2348, 0.0028, 0.0361], ["O", "4a", 0.0364, 0.2873, 0.0329], ["O", "4a", 0.0306, 0.2789, 0.467], ["O", "4a", 0.1845, 0.0078, 0.7559]], "relaxed_in": "r²SCAN", "starting_structure": "a calculated one from the Alexandria database"}, "values": {"net_doping_per_cm3": [1e+18, 1e+19, 1e+20, 1e+21], "seebeck_coefficient_microvolt_per_K": {"300 K": [-559, -365, -188, -43], "600 K": [-653, -455, -260, -93], "900 K": [-704, -506, -310, -134]}, "seebeck_coefficient_with_scattering_by_density_of_states_microvolt_per_K": {"300 K": [-448, -260, -134, -22], "600 K": [-592, -396, -215, -52], "900 K": [-650, -453, -260, -85]}, "seebeck_coefficient_by_axis_microvolt_per_K": {"a": {"300 K": [-564, -368, -184, -38], "600 K": [-646, -448, -252, -81], "900 K": [-691, -493, -296, -119]}, "b": {"300 K": [-565, -372, -201, -44], "600 K": [-664, -466, -270, -90], "900 K": [-709, -510, -313, -129]}, "c": {"300 K": [-474, -280, -119, -128], "600 K": [-652, -457, -288, -232], "900 K": [-817, -620, -434, -260]}}, "conductivity_over_relaxation_time_1e18_per_ohm_m_s": {"300 K": [0.035, 0.34, 3.4, 35], "600 K": [0.035, 0.35, 3.5, 34], "900 K": [0.035, 0.35, 3.5, 34]}, "conductivity_over_relaxation_time_by_axis_1e18_per_ohm_m_s": {"a": {"300 K": [0.06, 0.6, 6.1, 55], "600 K": [0.059, 0.59, 5.9, 53], "900 K": [0.056, 0.56, 5.6, 50]}, "b": {"300 K": [0.038, 0.38, 3.8, 47], "600 K": [0.042, 0.42, 4.3, 46], "900 K": [0.043, 0.43, 4.4, 44]}, "c": {"300 K": [0.0056, 0.052, 0.34, 2.6], "600 K": [0.0034, 0.034, 0.31, 5.0], "900 K": [0.0046, 0.046, 0.47, 8.0]}}, "fermi_level_above_the_conduction_band_bottom_eV": {"300 K": [-0.09, -0.03, 0.05, 0.23], "600 K": [-0.25, -0.13, 0.0, 0.22], "900 K": [-0.43, -0.25, -0.06, 0.2]}, "conductivity_mass_in_electron_masses": {"300 K": [0.81, 0.82, 0.82, 0.81], "600 K": [0.81, 0.81, 0.81, 0.82], "900 K": [0.81, 0.81, 0.81, 0.82]}, "seebeck_mass_in_electron_masses": {"300 K": [1.7, 1.7, 1.9, 1.4], "600 K": [1.7, 1.7, 1.7, 1.6], "900 K": [1.7, 1.7, 1.7, 1.7]}, "highest_power_factor_over_relaxation_time_1e10_W_per_m_K2_s": {"300 K": 13, "600 K": 31, "900 K": 62}, "doping_at_that_power_factor_per_cm3": {"300 K": 2e+20, "600 K": 4e+20, "900 K": 1e+21}, "seebeck_coefficient_at_that_power_factor_microvolt_per_K": {"300 K": -138, "600 K": -150, "900 K": -134}, "gap_of_these_bands_eV": 2.15}, "ground_state": {"method": "r²SCAN", "program": "dft", "energy_above_hull_meV_per_atom": 0, "magnetic_order": "none"}, "notes_on_the_results": {"notes": ["The bands have a gap of 2.15 eV, against a gap of 2.23 eV without spin–orbit coupling.", "Within 0.3 eV of their bottom, the conduction bands have minima at a point near k = (0, 0.06, 0) (2 valleys, in one spin–orbit branch), at Γ (one valley, 0.06 eV higher), at the zone-boundary point k = (0, 0, 0.5) (one valley, in one spin–orbit branch, 0.09 eV higher) and at Γ (one valley, 0.24 eV higher). Here k is in the reciprocal axes of the conventional cell. Valleys with a barrier of under 15 meV between them count as one. Where the coupling parts the spins, a valley that is named for a point may lie beside it.", "The values without an axis are for grains of all orientations side by side. It can conduct under 5% as well along c as it does at best, so the coefficient there is of little use.", "The highest power factor is sought among the dopings of 10¹⁷ to 10²¹ per cm³ that give the coefficient the carriers' own sign, and leave the Fermi level within 0.5 eV of the gap. At 900 K it is still rising at one of those limits."]}, "run_times": {"this_property": ["r²SCAN+SOC single point with band energies, 3 runs (16 atoms, 54 k-points): from 26 s (bands at 45 k-points) to 46 s (bands at 123 k-points) on 16 vCPUs (AMD EPYC), summing to 1.8 min.", "BoltzTraP2, band interpolation and Boltzmann transport (16 atoms, 32 bands, 252 irreducible k-points): 8 s on 4 vCPUs (AMD EPYC).", "BoltzTraP2, band interpolation and search for valleys (16 atoms, 32 bands, 252 irreducible k-points): 3 s on 4 vCPUs (AMD EPYC).", "Together these used 30 vCPU-minutes."]}}